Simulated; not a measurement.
{"formula": "AgScP2Se6", "space_group": "P-31c", "property": "point defect", "of": {"defect": "Se vacancy"}, "method": {"name": "r²SCAN+rVV10 supercell at one k-point, searched from several starting structures in PBEsol, corrected for its size, and set against HSE06's band edges", "program": "VASP 6.6.1, with our DFT code for the band edges and the permittivity, and pydefect 0.10.1 for the correction", "known_error": "Seven anion vacancies' levels were 0.6 eV from measured ones on average; formation energies were 0.5 eV off for Schottky and Frenkel pairs, nearly all in halides, and a like calculation of neutral oxygen vacancies was 0.8 eV off."}, "notes": ["Charges from +2 to −2 were calculated, in a supercell of 60 atoms whose images lie 11.2 Å apart. There, at one mean-value k-point, away from Γ, VASP relaxed 14 defect structures with PBEsol, and then, with r²SCAN+rVV10, the best at each charge that the defect held. A relaxation stops, often at its first step in the second functional, once it is predicted to gain under 4 meV more in the first or 8 meV in the second, and that gain is counted. One that runs out of steps may have up to 50 meV left. The size correction (after Kumagai and Oba) uses a static permittivity of 6.2 to 14.7 by axis.", "The remaining notes are on the crystal's structure and ground state.", "r²SCAN+rVV10 puts Cu's and Ag's filled d levels too high, so such a compound's gap is typically 0.6 to 1.1 eV too narrow, and can close."], "caution": "Some of these results are doubtful; see the notes after them.", "values": {"host_band_gap_eV": 2.39, "stable_charges": [0], "further_charges_may_be_stable": true, "transition_levels": [], "formation_energy_with_fermi_level_at_valence_band_top_eV": {"0": 1.01}, "formation_energy_with_fermi_level_in_mid_gap_eV": 1.01, "growth_for_these_energies": {"favours_the_defect": "most", "chemical_potentials_from_elements_at_0_K_eV": {"Se": -0.27}, "in_equilibrium_with": ["solid Ag₃P₁₁ from the Materials Project", "solid Sc₂Se₃ from the Materials Project", "solid AgScSe₂ from the Materials Project"]}, "opposite_growth": {"chemical_potentials_from_elements_at_0_K_eV": {"Se": 0.0}, "in_equilibrium_with": ["elemental Se"], "adds_to_formation_energy_eV": 0.27}}, "structure": {"cell": {"a": 6.465, "c": 13.42}, "sites": [["Ag", "2c", "1/3", "2/3", 0.25], ["Sc", "2a", 0, 0, 0.25], ["P", "4f", "1/3", "2/3", 0.6668], ["Se", "12i", 0.0212, 0.3308, 0.6194]], "relaxed_in": "r²SCAN+rVV10", "starting_structure": "a calculated one from the Materials Project"}, "ground_state": {"method": "r²SCAN+rVV10", "program": "our DFT code", "energy_above_hull_meV_per_atom": 0, "magnetic_order": "none"}, "notes_on_the_results": {"notes": ["Aligned by the mean electrostatic potential, HSE06's valence-band top lies 0.34 eV below r²SCAN+rVV10's, and its conduction-band bottom 0.32 eV above r²SCAN+rVV10's, whose gap is 1.73 eV with the supercell's settings. Unless it is said below, a deep level stays put while those edges move, so its depth changes by that edge's shift.", "At a charge of 0, its nearest P (at first 2.19 Å away) moves about 0.35 Å inwards. At a charge of −2, its nearest P (at first 2.19 Å away) moves about 0.25 Å inwards.", "The following capture's numbers are only for information, and aren't settled, since the energy of one of its two charges isn't. At a charge of −2 the defect can capture a hole from the valence-band top, which frees 1.47 eV. The atoms then move, by 14.4 amu^½ Å in mass-weighted distance, and give 0.59 eV to phonons, so the emission peaks at 0.89 eV. Of that relaxation, 0.03 eV is the correction for the cell's size, mostly for the ions' polarisation beyond it. The motion and its forces are only those within the cell. By the forces that set off that motion, the phonons' mean energy is 15 meV, and so the Huang–Rhys factor is 39. That makes the band 0.22 eV wide at half its height in the cold, and 0.42 eV at 300 K. The two states' parabolas cross 0.33 eV up, which is the classical barrier to capture without light. Any error in HSE06's gap passes into these energies. This capture is at the level (−1/−2), 1.47 eV above the valence-band top and 0.91 eV below the conduction-band bottom. That isn't among the levels above, since the state at a charge of −1 misses being stable by 0.46 eV where it comes nearest. In that state, with one unpaired electron and 75% of the atoms' spin on one Sc, one P and three Se, its nearest P (at first 2.19 Å away) moves about 0.35 Å inwards.", "At a charge of −2, but for the move of the conduction-band bottom to HSE06's, electrons are bound hardly more deeply than in the perfect crystal, if at all, and may lie on the host. So that charge isn't counted. Whether a charge more negative than 0 is stable isn't known, since that turns on an energy that this method can't give.", "These numbers aren't settled, and are only for information. With the Fermi level at the valence-band top, the formation energy came out at 3.39 eV at a charge of −1 and 4.87 eV at −2. Counted from the valence-band top, the runs put the level (0/−2) at 1.93 eV."]}, "run_times": {"this_property": ["Our DFT code, r²SCAN single point, 2 runs (20 atoms): 22 s (32 k-points) and 36 s (108 k-points) on 4 vCPUs (AMD EPYC).", "Our DFT code, r²SCAN single point with band energies, 3 runs (20 atoms, 32 k-points): from 12 s (bands at 40 k-points) to 18 s (bands at 45 k-points) on 16 vCPUs (AMD EPYC), summing to 43 s.", "Our DFT code, r²SCAN single point with band energies (20 atoms, 48 k-points, bands at 4 k-points): 37 s on 4 vCPUs (AMD EPYC).", "Our DFT code, HSE06 single point with band energies (20 atoms, 32 k-points, bands at 3 k-points): 3.2 min on 16 vCPUs (AMD EPYC).", "Our DFT code, r²SCAN DFPT Γ-point phonons, permittivity and Born charges with their ground state (20 atoms, 48 k-points, further k-points of its own for the field's response): 2.1 min on 16 vCPUs (AMD EPYC).", "pydefect, finite-size charge corrections, 16 runs: 2 to 3 s each on 4 vCPUs, summing to 36 s.", "Its runs, timed or not, include those on the perfect crystal, and any on an element, but not those behind its hull of competing phases."]}}